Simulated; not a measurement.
{"formula": "CaGa2Se4", "space_group": "Fddd", "property": "point defect", "of": {"defect": "La on Ca's site", "site": ["Ca", "8a", 0.125, 0.125, 0.125]}, "method": {"name": "r²SCAN supercell at one k-point, searched from several starting structures in PBEsol, corrected for its size, and set against HSE06's band edges", "program": "VASP 6.6.1, with our DFT code for the band edges and the permittivity, and pydefect 0.10.1 for the correction"}, "notes": ["Where La has a partly filled d or f shell, its levels are less sure, since r²SCAN misplaces such a shell.", "This La has its usual valence at a charge of +1, so at −1 and −3 the last electrons may be trapped on the host's atoms beside it. Only the nearest neighbours are listed, so longer bonds may be left out. HSE06 often makes so wide a gap too narrow, by a few tenths of an eV or, in the widest, by over 2 eV, so levels may lie further from one edge or both than is given, and one just inside the true gap may be missed. The edges' error also passes into the formation energies of charged states, and of those with a shallow or localised carrier.", "The remaining notes are on the crystal's structure and ground state.", "The gap in r²SCAN is typically 20 to 30% too narrow, by our tests."], "caution": "Some of these results are doubtful; see the notes after them.", "structure": {"origin_choice": 2, "cell": {"a": 12.737, "b": 21.107, "c": 21.213}, "sites": [["Ca", "8a", 0.125, 0.125, 0.125], ["Ca", "8b", 0.125, 0.125, 0.625], ["Ca", "16g", 0.125, 0.125, 0.3729], ["Ga", "32h", 0.0848, 0.3044, 0.2497], ["Ga", "32h", 0.1237, 0.2612, 0.7506], ["Se", "32h", 0.0021, 0.0932, 0.2486], ["Se", "32h", 0.016, 0.083, 0.7514], ["Se", "32h", -0.0016, 0.2502, 0.1631], ["Se", "32h", 0.0016, 0.2501, 0.6636]], "relaxed_in": "r²SCAN", "starting_structure": "a measured one from the Crystallography Open Database"}, "values": {"host_band_gap_eV": 3.03, "stable_charges": [1, -1], "further_charges_may_be_stable": true, "transition_levels": [{"charges": "+1/-1", "above_valence_band_eV": 2.64, "below_conduction_band_eV": 0.39}], "formation_energy_with_fermi_level_at_valence_band_top_eV": {"+1": -1.5, "-1": 3.79}, "formation_energy_with_fermi_level_in_mid_gap_eV": 0.02, "growth_for_these_energies": {"favours_the_defect": "most", "chemical_potentials_from_elements_at_0_K_eV": {"La": -4.66, "Ca": -3.84}, "in_equilibrium_with": ["solid GaSe from the Materials Project", "solid LaGaSe₃ from Alexandria"]}}, "ground_state": {"method": "r²SCAN", "program": "our DFT code", "energy_above_hull_meV_per_atom": 0, "magnetic_order": "none"}, "notes_on_the_results": {"notes": ["Charges from +1 to −3 were calculated, in a supercell of 56 atoms whose images lie 12.3 Å apart. There, at one mean-value k-point, away from Γ, VASP relaxed 22 defect structures with PBEsol, and then, with r²SCAN, the best at each charge that the defect held. A relaxation stops, often at its first step in the second functional, once it is predicted to gain under 4 meV more in the first or 8 meV in the second, and that gain is counted. One that runs out of steps may have up to 50 meV left. The size correction (after Kumagai and Oba) uses a static permittivity of 9.8 to 12.6 by axis. Of three sites it is on the one that is lowest at a charge of +1, by 0.01 and 0.01 eV in PBEsol. Its other charges were started only there, and on another site its levels may differ.", "Aligned by the mean electrostatic potential, HSE06's valence-band top lies 0.28 eV below r²SCAN's, and its conduction-band bottom 0.31 eV above r²SCAN's, whose gap is 2.44 eV with the supercell's settings. Unless it is said below, a deep level stays put while those edges move, so its depth changes by that edge's shift.", "The level (+1/−1) takes more than one electron at once, but there the charge 0 lies 0.01 eV higher with its electron self-trapped (and its self-interaction taken out), so near that a negative U isn't shown.", "At a charge of +1, it has 8 Se at 3.15 to 3.17 Å, where Ca had 8 Se at 3.13 to 3.20 Å. At a charge of −1, it has 8 Se at 3.05 to 3.27 Å, where Ca had 8 Se at 3.13 to 3.20 Å. At a charge of −3, it has 8 Se at 3.02 to 3.30 Å, where Ca had 8 Se at 3.13 to 3.20 Å.", "The following capture's numbers are only for information, and aren't settled, since one of its two states is never stable. At a charge of 0 the defect can capture a hole from the valence-band top, which frees 2.66 eV. The atoms then move, by 5.0 amu^½ Å in mass-weighted distance, and give 0.75 eV to phonons, so the emission peaks at 1.90 eV. Of that relaxation, 0.12 eV is the correction for the cell's size, mostly for the ions' polarisation beyond it. The motion and its forces are only those within the cell. By the forces that set off that motion, the phonons' mean energy is 19 meV, and so the Huang–Rhys factor is 41. That makes the band 0.28 eV wide at half its height in the cold, and 0.47 eV at 300 K. The two states' parabolas cross 1.2 eV up, which is the classical barrier to capture without light. Any error in HSE06's gap passes into these energies. This capture is at the level (+1/0), 2.66 eV above the valence-band top and 0.38 eV below the conduction-band bottom. That isn't among the levels above, since the state at a charge of 0 misses being stable by 0.01 eV where it comes nearest. In that state the electron traps itself. 31% of its orbital is on one Ga, with 36% in all on three Se nearby. The Ga's 4 bonds to Se, of 2.38 to 2.44 Å, lengthen by between 0.14 and 0.18 Å. The Ga moves 0.25 Å relative to those neighbours.", "These further numbers aren't settled. A state at a charge of −2 isn't counted, since this method can't put a further, loosely held electron on the same footing as the trapped first one. If it is counted, then by r²SCAN's own states, at +1, 0, −1, −2 and −3, without the trapped one, the metastable (−2/−3) lies 0.44 eV below the conduction-band bottom. A carrier in a wide orbital is counted from its band edge there, and moves with it from r²SCAN to HSE06. The energy of so spread an electron depends on the cell. At its one k-point, the perfect crystal's lowest empty level lies 0.23 eV above the conduction-band bottom.", "At a charge of −3, but for the move of the conduction-band bottom to HSE06's, electrons are bound hardly more deeply than in the perfect crystal, if at all, and may lie on the host. So that charge isn't counted. Whether a charge more negative than −1 is stable isn't known, since that turns on an energy that this method can't give.", "These numbers aren't settled, and are only for information. With the Fermi level at the valence-band top, the formation energy came out at 9.76 eV at a charge of −3. Counted from the valence-band top, the runs put the level (−1/−3) at 2.98 eV.", "With the Fermi level at the valence-band top, the formation energy is 1.16 eV at a charge of 0. By these runs that charge is never stable.", "With the Fermi level less than 1.50 eV above the valence-band top its energy is below zero, so it would form until it had pushed the Fermi level back.", "The remaining notes are on the crystal's structure and ground state.", "An estimate puts this formula's other structure higher. It rests on a stored DFT result in our DFT code's r²SCAN+rVV10, shifted by a fit to the scale of our DFT code's r²SCAN. Only the shift depends on a structure that a learned potential relaxed."], "on_the_method": {"known_error": "Twenty donors' levels were 0.15 eV from measured ones on average, but the seven deeper than 0.1 eV were 0.4 off and the worst 1.4; formation energies were 0.5 eV off for Schottky and Frenkel pairs, nearly all in halides, and a like calculation of neutral oxygen vacancies was 0.8 eV off."}}, "run_times": {"this_property": ["Our DFT code, r²SCAN single point (56 atoms, 2×2×2 k-mesh): 39 s on 4 vCPUs (AMD EPYC).", "Our DFT code, HSE06 single point with band energies (56 atoms, 4 k-points, bands at 3 k-points): 15 min on 32 vCPUs (AMD EPYC).", "Our DFT code, r²SCAN single point with band energies (56 atoms, 3×3×3 k-mesh, bands at 4 k-points): 35 s on 16 vCPUs (AMD EPYC).", "Our DFT code, r²SCAN DFPT Γ-point phonons, permittivity and Born charges with their ground state (56 atoms, 16 k-points, further k-points of its own for the field's response): 9.6 min on 16 vCPUs (AMD EPYC).", "pydefect, finite-size charge corrections, 32 runs: 2 to 3 s each on 4 vCPUs (AMD EPYC), summing to 78 s.", "Its runs, timed or not, include those on the perfect crystal, and any on an element, but not those behind its hull of competing phases."]}}